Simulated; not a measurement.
{"formula": "BaAgBiSe3", "space_group": "P2_1/m", "property": "Bader charges", "method": {"name": "r²SCAN+rVV10, with Bader's analysis of the density", "program": "our DFT code", "known_error": "In our tests on over 100 crystals, our DFT code's and VASP's mean charges of an element differed by 0.01 e in the median, and by about 0.3 e at most, in perchlorates, where our DFT code's match a calculation with all the electrons."}, "notes": ["Sites are numbered by element in the order of the structure's list, and are given only where an element's atoms differ by 0.05 e or more.", "A Bader charge is not an oxidation state: in a salt it's usually smaller, and in an alloy it also counts how the atoms share the space.", "Our own script averages the atoms' charges, and gives any maximum of the density on a bond between two like atoms of a non-metal or metalloid to those atoms.", "The values leave out spin–orbit coupling.", "The remaining notes are on the crystal's structure and ground state.", "r²SCAN+rVV10 puts Cu's and Ag's filled d levels too high, so such a compound's gap is typically 0.6 to 1.1 eV too narrow, and can close.", "With spin–orbit coupling a gap in r²SCAN+rVV10 is usually too narrow, so it needn't be nearer the real one than the gap without."], "values": {"mean_charges_e": {"Ag": 0.19, "Ba": 1.45, "Bi": 1.2, "Se": -0.95}, "charges_of_unlike_sites_e": {"Se1": -0.99, "Se2": -0.97, "Se3": -0.88}, "mean_basin_volumes_Å3": {"Ag": 19.8, "Ba": 27.5, "Bi": 23.0, "Se": 33.7}}, "structure": {"cell": {"a": 8.703, "b": 4.304, "c": 9.486, "beta": 105.05}, "sites": [["Ag", "2e", 0.0828, 0.25, 0.0867], ["Ba", "2e", 0.2004, 0.25, 0.7516], ["Bi", "2e", 0.6769, 0.25, 0.6541], ["Se", "2e", 0.1002, 0.25, 0.3778], ["Se", "2e", 0.5547, 0.25, 0.3395], ["Se", "2e", 0.7536, 0.25, 0.9782]], "relaxed_in": "r²SCAN+rVV10", "starting_structure": "a calculated one from the Alexandria database"}, "ground_state": {"method": "r²SCAN+rVV10", "program": "our DFT code", "energy_above_hull_meV_per_atom": 8, "magnetic_order": "none"}, "run_times": {"this_property": ["Our DFT code, r²SCAN+rVV10 single point with Bader charges (12 atoms, 120 k-points): 19 s on 16 vCPUs (AMD EPYC)."]}}